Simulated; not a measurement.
{"formula": "CoRu4Ir4", "space_group": "I4/mmm", "property": "Bader charges", "method": {"name": "r²SCAN, with Bader's analysis of the density", "program": "our DFT code", "known_error": "In our tests on over 100 crystals, our DFT code's and VASP's mean charges of an element differed by 0.01 e in the median, and by about 0.3 e at most, in perchlorates, where our DFT code's match a calculation with all the electrons."}, "notes": ["A Bader charge is not an oxidation state: in a salt it's usually smaller, and in an alloy it also counts how the atoms share the space.", "Our own script averages the atoms' charges, and gives any maximum of the density on a bond between two like atoms of a non-metal or metalloid to those atoms.", "Electrons between the atoms, as in an electride, count as an atom's unless the density has a maximum there.", "The values leave out spin–orbit coupling.", "The remaining notes are on the crystal's structure and ground state.", "r²SCAN puts the magnetic metals Cr, Fe and Co too low in energy beside many of their compounds, so one that has been made can seem unstable, most of all where that element is among its competing phases.", "r²SCAN can give a metal moments that are too large, or that the real one lacks, and can choose the wrong order."], "structure": {"cell": {"a": 8.039, "c": 3.779}, "sites": [["Co", "2a", 0, 0, 0], ["Ru", "8i", 0.3373, 0, 0], ["Ir", "8h", 0.3331, 0.3331, 0]], "relaxed_in": "r²SCAN", "starting_structure": "a calculated one from the Alexandria database"}, "values": {"mean_charges_e": {"Co": 0.4, "Ru": 0.19, "Ir": -0.29}, "mean_basin_volumes_Å3": {"Co": 10.0, "Ru": 12.8, "Ir": 15.2}}, "ground_state": {"method": "r²SCAN", "program": "our DFT code", "energy_above_hull_meV_per_atom": 72, "magnetic_order": "ferromagnetic"}, "run_times": {"this_property": ["Our DFT code, r²SCAN single point with Bader charges (9 atoms, 1,280 k-points, spin-polarised): 85 s on 16 vCPUs (Intel Xeon)."]}}